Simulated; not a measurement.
{"formula": "CrRhGa2", "space_group": "Fm-3m", "property": "magnetic ground state among collinear orders", "method": {"name": "r²SCAN", "program": "dft", "known_error": "On metals of V to Ni other than oxides and halides in our tests, it told rightly whether a magnet has a net moment or is an antiferromagnet in 82 of 96, made strong magnets' net moments 14% too large on average, and gave moments to 13 of 22 that have no magnetic order. Its competing phases and elements may have used any of our builds. Put on one zero, their energies agreed within 0.13 meV per atom in nine of ten, but about one magnetic run in fifty ended in another state."}, "notes": ["The moments are spins alone, and a site's is that within a sphere whose radius is about 0.4 of its atom's shortest bond.", "The polarisation is averaged over about 0.1 eV.", "Moments that are too large can reverse the polarisation's sign, as they do in iron.", "r²SCAN puts the magnetic metals Cr, Fe and Co too low in energy beside many of their compounds, so one that has been made can seem unstable, most of all where that element is among its competing phases.", "In our tests r²SCAN made most magnetic metals' net moments too large, a few by over half. A weak moment can be several times too large, and even a large one may not be real."], "caution": "Some of these results are doubtful; see the notes after them.", "values": {"magnetic_order": "ferromagnetic", "kind_of_order_is_decided_in_this_method": true, "net_moment_μB_per_formula_unit": 3.33, "magnetisation_T": 0.7, "site_moments_μB": {"Cr": 3.23, "Rh": 0.03, "Ga": -0.05}, "spin_polarisation_at_fermi_level_percent": 75, "list_of_orders": [{"order": "parallel spins", "energy_meV_per_magnetic_atom": 0}, {"order": "spins opposed in 1/4 of the Cr–Cr pairs at 4.29 Å and half at 6.07 Å", "energy_meV_per_magnetic_atom": 59}, {"order": "spins opposed in half of the Cr–Cr pairs at 4.29 Å and all at 6.07 Å", "energy_meV_per_magnetic_atom": 172}, {"order": "spins opposed in 2/3 of the Cr–Cr pairs at 4.29 Å and 1/3 at 6.07 Å", "energy_meV_per_magnetic_atom": 284}]}, "structure": {"cell": {"a": 6.066}, "sites": [["Cr", "4a", 0, 0, 0], ["Rh", "4b", 0.5, 0.5, 0.5], ["Ga", "8c", 0.25, 0.25, 0.25]], "relaxed_in": "r²SCAN", "starting_structure": "a calculated one from the Alexandria database"}, "ground_state": {"method": "r²SCAN", "program": "dft", "energy_above_hull_meV_per_atom": 37}, "notes_on_the_results": {"notes": ["By their coarse meshes of k-points, the list's energies can be several meV off.", "This is the lowest state found from five collinear starts. The list's distances and energies, per Cr, are from rougher runs with fewer k-points, on the structure relaxed from parallel spins. With the two compared states relaxed and with the full k-points, the best other state lies 49 meV per Cr higher. The best other state turns over less often than the simplest orders do, as with two layers up and two down, or unevenly, as with one spin in four. Against parallel spins, the lowest of the simplest lies at +162 meV per Cr with the full k-points. The list leaves out further states, from +329 up."]}}